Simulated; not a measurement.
{"defect": "a vacancy of O", "place": "5.1 Å into the amorphous Al₂O₃ from interface 2, orthorhombic Hf₀.₅Zr₀.₅O₂(100) over amorphous Al₂O₃", "stack": "orthorhombic Hf₀.₅Zr₀.₅O₂(100) on amorphous Al₂O₃", "series": ["the O vacancy in a stack of orthorhombic Hf₀.₅Zr₀.₅O₂(100) on amorphous Al₂O₃, by its depth at interface 2, orthorhombic Hf₀.₅Zr₀.₅O₂(100) over amorphous Al₂O₃"], "model": "The clean cell has 285 atoms and is 11.3 × 11.3 Å in the plane. It repeats 13 Å of orthorhombic Hf₀.₅Zr₀.₅O₂ and 11 Å of amorphous Al₂O₃, with no vacuum. The periodic stack has 13 Å of orthorhombic Hf₀.₅Zr₀.₅O₂(100), at its own lattice, and 11 Å of amorphous Al₂O₃, with two abrupt interfaces and no hydrogen. The crystal's longest axis is normal to the interfaces, so it is polarised along them, and not across them. The glass was melted and quenched between the crystal's faces, with springs to keep the crystal whole, on the learned potential NEP89, and then annealed on the learned potential PET-MAD, while a restraint kept the layers from polarising along the normal. This one was chosen from 8 that r²SCAN relaxed, by their energies, gaps, built-in fields and odd coordinations. It was made with Hf, of which Zr then replaced half, in an ordered pattern. r²SCAN aged it by keeping whichever of 322 local disturbances lowered it, and relaxed its atoms and its period. The disorder of so small a cell leaves a built-in field of about 0.3 V/nm in the orthorhombic Hf₀.₅Zr₀.₅O₂, in r²SCAN. It is one model of many possible local structures.", "method": "Plane-wave PAW DFT in our DFT code, with waves that fade out about a cutoff of 510 eV and end at 561, the one k-point (¼, ¼, ¼) and 0.01 eV of Gaussian smearing. The meta-GGA r²SCAN and the screened hybrid HSE06 each relaxed all the atoms, at a fixed lattice. The learned potential PET-MAD, which knows no charge, relaxed 50 starts near this site and proposed 18 forms. Rough neutral single points, and then the relaxed states' orbitals, suggested which charges could be stable with the Fermi level between about 0.0 and 5.8 eV on HSE06's scale below. No charge past ±4 was tried, nor past ±2 in a cell that differs from the clean one only by an O atom or an added H. r²SCAN relaxed the likeliest forms, and some that were built by rule, with the charge +2, +1 or 0. In each charge that it held, it also relaxed any new form among the lowest two that another learned potential found from those forms and 32 or more distortions. That search had two rounds, whose starts and forms are counted together, repeats included. The second had more and other distortions, and handed up to twice as many forms to r²SCAN. HSE06 relaxed the lowest of them and further starts, with the charge +2, +1 or 0. Each charge's lowest state was then solved again, in every functional, with a free spin and a search for lower electronic states. A charge counts only if it stays at the defect. Its periodic images are removed by this study's own solution of Komsa and Pasquarello's model, with a Gaussian charge and a fitted dipole between layers of calculated permittivity, lined up at the far atoms. As a check, HSE06 relaxed each state again in a cell of twice the area, without that search. A layer's band edges are calculated apart, in the same functional on a k-mesh, and lined up by the potential at its inner atoms. They are the bulk material's, and lack a thin layer's confinement, though a monolayer's are those of the lone sheet. A crystal's have r²SCAN's shift from spin–orbit coupling, which nothing else has, and a glass's lie in the tails of its bands. No energy has vibrations or temperature.", "known_errors": "Against 10 measured levels of dangling bonds at Si and SiC under SiO₂, HSE06 was 0.58 eV off on average (28% of the gap). That failed our check, as it did no better between like cases than predicting no change. On Si its +1/0 levels were on average 0.31 eV too low (28%), and its 0/−1 levels 0.13 eV too high (12%). On SiC those of a C adatom over a second-layer C, which may not be the measured centre, were 2.01 eV too high (62%). Against 46 measured levels of main-group defects in bulk crystals, placed in the middle of such stacks' channels, HSE06 gave a value for 43, and was 0.13 eV off on average (7% of the gap). That missed our marks, but beat predicting no change between like cases. Against 24 measured levels of transition metals placed likewise, HSE06 was 0.18 eV off on average (13% of the gap). That passed our check. Against 9 measured levels in insulators, which are less surely assigned, HSE06 gave a value for 7, and was 0.54 eV off on average (8% of the insulator's calculated gap), mostly too low. That missed our marks, but beat predicting no change between like cases. Against 36 measured valence offsets at insulators, HSE06 was 0.73 eV off on average (36% of their size), mostly too low. That missed our marks, but beat predicting no change between like cases. HSE06's isotropic hyperfine couplings were a median of 22% from 9 measured ones. That missed our marks, but beat predicting no change between like cases. A 4×4 k-mesh moved r²SCAN's formation energies of seven defects by up to 0.03 eV (about 1%) in a stack on Si that is 12 Å wide, and a Si vacancy's by 0.18 eV (about 5%) in one of 11 Å. The search for forms had one round unless the method says two, and it can miss a lower one, above all in a glass. After one round, a harder search put some charge over 0.1 eV lower in r²SCAN in 18 of 70 random defects, by 0.55 eV on average (19% of those formation energies) and up to 1.3. After two, a third round did so in 8 of 50 others, by 0.47 eV on average (23% of those formation energies) and up to 1.0. A state with fewer than two unpaired electrons had our DFT code's light search for lower electronic states, and its standard one lowered none of 180 such states. In 139 defects, VASP's r²SCAN levels on the same structures differed by 0.02 eV on average (0.8% of the first layer's HSE06 gap).", "notes": ["No vacancy was annealed. An ionic glass can close up around an ionised one, so charge +2 may reach lower forms, which would raise its levels. In two bulk cells of amorphous IGZO, anneals gained 0.5 to 0.9 eV, though much of that may have been the glass's own ageing.", "In HSE06 the valence band of amorphous Al₂O₃ reaches into the gap of orthorhombic Hf₀.₅Zr₀.₅O₂, to 0.29 eV, so a level or a Fermi level under that lies in that band."], "conventions": "Edges, levels and orbitals count from each functional's own valence edge of orthorhombic Hf₀.₅Zr₀.₅O₂, where that layer comes nearest to the defect. A formation energy has the Fermi level there, and exchanges atoms with O₂ molecules. Atoms keep their numbers in the clean stack. The near atoms' places count from the defect's centre, with z across the layers. Each is at its periodic image nearest that, so a bond may cross the cell's edge. An IAO charge is an atom's charge in our DFT code's intrinsic atomic orbitals. A distortion includes any shift of whole layers against each other, which so small a cell can exaggerate.", "the_site_in_the_clean_stack_in_HSE06": {"atoms": [{"atom": "O226", "bonds_angstrom": ["Al 1.743", "Al 1.858", "Al 1.956"], "bond_angles_degrees": [93.5, 132.4, 133.3], "iao_charge": -0.89}], "distances_between_its_neighbours_angstrom": [2.78, 3.29, 3.4]}, "band_edges_eV": {"HSE06": {"orthorhombic Hf₀.₅Zr₀.₅O₂": {"valence": 0.0, "conduction": 5.57}, "amorphous Al₂O₃": {"valence": 0.29, "conduction": 5.73}}, "HISS": {"orthorhombic Hf₀.₅Zr₀.₅O₂": {"valence": 0.0, "conduction": 6.44}, "amorphous Al₂O₃": {"valence": 0.28, "conduction": 6.79}}, "TASK": {"orthorhombic Hf₀.₅Zr₀.₅O₂": {"valence": 0.0, "conduction": 5.2}, "amorphous Al₂O₃": {"valence": 0.38, "conduction": 6.49}}, "r²SCAN": {"orthorhombic Hf₀.₅Zr₀.₅O₂": {"valence": 0.0, "conduction": 4.45}, "amorphous Al₂O₃": {"valence": 0.35, "conduction": 4.73}}, "G₀W₀ from HSE06, in the bulk crystal, on HSE06's scale, with no like correction to the defect's levels": {"known_error": "G₀W₀'s edges aren't shown to be better than the hybrids'. It has no vertex terms or vibrations, its gap of Si is 1.41 eV, or 26% over the 1.12 measured at room temperature, and a start from r²SCAN made seven crystals' gaps 6 to 15% narrower.", "orthorhombic Hf₀.₅Zr₀.₅O₂": {"valence": -0.77, "conduction": 5.62}}}, "lowest held charges as the Fermi level rises through the gap of orthorhombic Hf₀.₅Zr₀.₅O₂": {"HSE06": ["+2", "0"], "HISS": ["+2", "0"], "TASK": ["+2", "+1", "0"], "r²SCAN": ["+2", "+1", "0"]}, "charge_transition_levels": [{"charges": "+2/+1", "eV": {"HSE06": 3.42, "HISS": 4.09, "TASK": 2.64, "r²SCAN": 2.43}, "against orthorhombic Hf₀.₅Zr₀.₅O₂": {"in the gap": ["HSE06", "HISS", "TASK", "r²SCAN"]}, "in_HSE06": {"both_charges_can_be_the_lowest": false, "mass_weighted_distortion_angstrom_root_u": 9.7, "note": "The two charges differ in their bonds, so the distortion and any relaxation energy include that rebonding, which may have a barrier.", "from the edges of orthorhombic Hf₀.₅Zr₀.₅O₂, eV": {"over_valence": 3.42, "under_conduction": 2.15}, "from the edges of amorphous Al₂O₃, eV": {"over_valence": 3.13, "under_conduction": 2.31}, "at the fixed atoms of charge +1": {"vertical_level_eV": 0.99, "relaxation_energy_eV": 2.43}, "eV in a cell of twice the area": 3.45}}, {"charges": "+2/0", "eV": {"HSE06": 3.31, "HISS": 4.02, "TASK": 2.69, "r²SCAN": 2.45}, "against orthorhombic Hf₀.₅Zr₀.₅O₂": {"in the gap": ["HSE06", "HISS", "TASK", "r²SCAN"]}, "in_HSE06": {"both_charges_can_be_the_lowest": true, "mass_weighted_distortion_angstrom_root_u": 11.7, "note": "The two charges differ in their bonds, so the distortion and any relaxation energy include that rebonding, which may have a barrier.", "from the edges of orthorhombic Hf₀.₅Zr₀.₅O₂, eV": {"over_valence": 3.31, "under_conduction": 2.26}, "from the edges of amorphous Al₂O₃, eV": {"over_valence": 3.02, "under_conduction": 2.42}, "eV in a cell of twice the area": 3.32}}, {"charges": "+1/0", "eV": {"HSE06": 3.2, "HISS": 3.94, "TASK": 2.73, "r²SCAN": 2.47}, "against orthorhombic Hf₀.₅Zr₀.₅O₂": {"in the gap": ["HSE06", "HISS", "TASK", "r²SCAN"]}, "in_HSE06": {"both_charges_can_be_the_lowest": false, "mass_weighted_distortion_angstrom_root_u": 4.6, "note": "The two charges differ in their bonds, so the distortion and any relaxation energy include that rebonding, which may have a barrier.", "from the edges of orthorhombic Hf₀.₅Zr₀.₅O₂, eV": {"over_valence": 3.2, "under_conduction": 2.37}, "from the edges of amorphous Al₂O₃, eV": {"over_valence": 2.91, "under_conduction": 2.53}, "at the fixed atoms of charge +1": {"vertical_level_eV": 4.79, "relaxation_energy_eV": 1.6}, "at the fixed atoms of charge 0": {"vertical_level_eV": 0.96, "relaxation_energy_eV": 2.23}, "eV in a cell of twice the area": 3.18}}], "U = E(q+1) + E(q−1) − 2E(q), in eV, by q": {"+1": {"HSE06": -0.22, "HISS": -0.15, "TASK": 0.09, "r²SCAN": 0.04}}, "charge_states": [{"charge": "+2", "formation_energy_eV": {"HSE06": -0.18, "HISS": -1.12, "r²SCAN": 1.83}, "in_HSE06": {"net_spin_moment_mu_B": 0, "atoms": [{"atom": "Al159", "bonds_angstrom": {"O268": 1.706, "O232": 1.778, "O215": 1.837, "O225": 1.895, "O229": 2.246}, "iao_charge": 1.37, "iao_charge_in_the_clean_stack": 1.38}, {"atom": "Al187", "bonds_angstrom": {"O205": 1.718, "O218": 1.756, "O241": 1.782, "O219": 1.79}, "bond_angles_degrees": [89.2, 92.3, 112.1, 112.5, 115.0, 129.8], "iao_charge": 1.38, "iao_charge_in_the_clean_stack": 1.34}, {"atom": "Al204", "bonds_angstrom": {"O257": 1.819, "O244": 1.837, "O214": 1.896, "O269": 1.938, "O205": 2.094}, "iao_charge": 1.35, "iao_charge_in_the_clean_stack": 1.3}, {"atom": "Zr4", "bonds_angstrom": {"O126": 1.969, "O118": 1.994, "O216": 2.056, "O273": 2.071, "O105": 2.328, "O93": 2.458, "O281": 2.722}, "iao_charge": 1.64, "iao_charge_in_the_clean_stack": 1.66}, {"atom": "O225", "bonds_angstrom": {"Al181": 1.778, "Al182": 1.825, "Al159": 1.895}, "bond_angles_degrees": [83.9, 123.5, 151.4], "iao_charge": -0.89, "iao_charge_in_the_clean_stack": -0.89}], "distances_across_the_defect_angstrom": {"Al187–Al204": 3.31, "Al159–Al204": 4.91, "Al159–Al187": 5.08}, "new_bonds_angstrom": {"Zr4–O93": 2.46, "Al159–O225": 1.89, "Al159–O229": 2.25}, "broken_bonds_angstrom": {"Zr4–O225": 3.25}, "largest_move_of_a_host_atom_angstrom": {"within 5 Å": 1.43, "beyond": 0.31}, "included_correction_for_periodic_images_eV": 0.24, "near_atoms_angstrom": {"Al204": [-0.07, 2.14, 0.61], "O244": [-1.73, 1.44, 0.24], "Al187": [-0.2, 0.46, -2.24], "O205": [-0.02, 1.99, -1.48], "O258": [2.66, -0.42, 0.37], "O218": [1.31, -0.42, -2.34], "O241": [-1.87, -0.15, -2.12], "O214": [1.82, 2.12, 0.6], "Al185": [-2.82, 0.38, -0.68], "O215": [-0.75, -1.15, 2.74], "O232": [-1.48, -2.67, 0.59], "O269": [-0.05, 1.82, 2.52], "O268": [1.39, -2.64, 1.1], "Al159": [-0.17, -2.62, 1.8], "Al184": [2.83, -0.51, -1.39], "Al174": [3.17, 1.09, 1.04], "Al193": [-0.99, 0.52, 3.34], "O257": [0.16, 3.94, 0.5], "O219": [-0.27, 0.51, -4.02], "Al181": [-1.57, -2.34, 3.8], "O229": [-0.19, -4.77, 1.14], "O225": [-0.33, -3.56, 3.44], "O216": [-1.68, -2.08, 5.47], "Al182": [0.5, -5.15, 3.77], "O281": [-3.37, -4.26, 4.97], "Zr4": [-1.21, -3.76, 6.56], "O126": [0.7, -3.48, 6.95], "O273": [-1.23, -5.51, 5.44], "O105": [-1.53, -1.96, 8.0], "O118": [-2.78, -4.23, 7.69], "O93": [-0.58, -5.56, 8.11]}}, "change of HSE06's formation energy in a cell of twice the area, eV": -0.02, "higher_forms_without_the_electronic_search": {"r²SCAN": [{"eV_higher": 0.4, "net_spin_moment_mu_B": 0, "new_bonds_angstrom": {"Al159–O229": 1.95, "Al190–O263": 2.12, "Al191–O245": 2.07}}]}}, {"charge": "+1", "formation_energy_eV": {"HSE06": 3.24, "HISS": 2.97, "r²SCAN": 4.26}, "in_HSE06": {"net_spin_moment_mu_B": 1, "atoms": [{"atom": "Al159", "bonds_angstrom": {"O268": 1.737, "O232": 1.784, "O215": 1.814}, "bond_angles_degrees": [100.6, 108.3, 111.2], "iao_charge": 1.07, "iao_charge_in_the_clean_stack": 1.38}, {"atom": "Al187", "bonds_angstrom": {"O205": 1.729, "O218": 1.762, "O241": 1.788, "O219": 1.827}, "bond_angles_degrees": [87.3, 89.5, 111.4, 112.3, 112.8, 132.7], "iao_charge": 1.31, "iao_charge_in_the_clean_stack": 1.34}, {"atom": "Al204", "bonds_angstrom": {"O257": 1.835, "O244": 1.854, "O214": 1.907, "O269": 1.962, "O205": 2.045}, "iao_charge": 1.28, "iao_charge_in_the_clean_stack": 1.3}], "distances_across_the_defect_angstrom": {"Al187–Al204": 3.2, "Al159–Al204": 3.67, "Al159–Al187": 3.7}, "largest_move_of_a_host_atom_angstrom": {"within 5 Å": 0.37, "beyond": 0.1}, "hirshfeld_spins": {"Al159": 0.45, "Al187": 0.1, "Al204": 0.09}, "hyperfine_couplings_MHz": [{"atom": "Al159", "isotope": "Al-27", "isotropic": 718.3, "principal_values": [684.0, 684.2, 786.7]}, {"atom": "O215", "isotope": "O-17", "isotropic": -48.5, "principal_values": [-58.1, -43.9, -43.4]}, {"atom": "O232", "isotope": "O-17", "isotropic": -44.9, "principal_values": [-55.3, -39.9, -39.6]}, {"atom": "O244", "isotope": "O-17", "isotropic": -33.1, "principal_values": [-42.7, -28.4, -28.3]}], "localised_orbitals": [{"eV": 1.83, "spin": "up", "filling": 1.0, "share_on_the_near_atoms": 0.94, "largest_shares": {"Al159": 0.46, "Al187": 0.07}}, {"eV": 4.35, "spin": "down", "filling": 0.0, "share_on_the_near_atoms": 0.89, "largest_shares": {"Al159": 0.36, "Al187": 0.09, "Al204": 0.08, "O244": 0.06}}], "included_correction_for_periodic_images_eV": 0.1, "near_atoms_angstrom": {"Al159": [-0.07, -1.52, 0.97], "Al204": [-0.07, 2.13, 0.56], "Al187": [-0.22, 0.44, -2.15], "O244": [-1.8, 1.54, 0.21], "O205": [-0.03, 2.02, -1.48], "O258": [2.64, -0.39, 0.38], "O218": [1.3, -0.41, -2.33], "O241": [-1.93, -0.11, -2.11], "O215": [-0.61, -1.05, 2.64], "O214": [1.83, 2.18, 0.59], "O232": [-1.46, -2.51, 0.45], "Al185": [-2.87, 0.46, -0.69], "O268": [1.33, -2.54, 1.04], "O269": [-0.07, 1.86, 2.51], "Al184": [2.81, -0.47, -1.38], "Al174": [3.16, 1.13, 1.05], "Al193": [-0.99, 0.57, 3.35], "O257": [0.12, 3.95, 0.52], "O219": [-0.3, 0.5, -3.98]}}, "change of HSE06's formation energy in a cell of twice the area, eV": 0.01}, {"charge": "0", "formation_energy_eV": {"HSE06": 6.43, "HISS": 6.91, "r²SCAN": 6.73}, "in_HSE06": {"net_spin_moment_mu_B": 0, "atoms": [{"atom": "Al159", "bonds_angstrom": {"O268": 1.783, "O232": 1.822, "O215": 1.892, "Al187": 2.791}, "bond_angles_degrees": [95.2, 99.4, 103.7, 103.8, 117.8, 130.6], "iao_charge": 0.93, "iao_charge_in_the_clean_stack": 1.38}, {"atom": "Al187", "bonds_angstrom": {"O205": 1.788, "O218": 1.794, "O241": 1.84, "Al159": 2.791}, "bond_angles_degrees": [99.1, 101.2, 104.6, 106.1, 120.2, 127.2], "iao_charge": 1.0, "iao_charge_in_the_clean_stack": 1.34}, {"atom": "Al204", "bonds_angstrom": {"O257": 1.851, "O244": 1.88, "O214": 1.932, "O205": 1.964, "O269": 1.964}, "iao_charge": 1.26, "iao_charge_in_the_clean_stack": 1.3}, {"atom": "O219", "bonds_angstrom": {"Al155": 1.806, "Al188": 1.907, "Al196": 1.928}, "bond_angles_degrees": [93.2, 122.2, 134.0], "iao_charge": -0.89, "iao_charge_in_the_clean_stack": -0.87}], "distances_across_the_defect_angstrom": {"Al159–Al187": 2.79, "Al187–Al204": 2.84, "Al159–Al204": 3.51}, "new_bonds_angstrom": {"Al159–Al187": 2.79}, "broken_bonds_angstrom": {"Al187–O219": 2.56}, "largest_move_of_a_host_atom_angstrom": {"within 5 Å": 0.34, "beyond": 0.11}, "localised_orbitals": [{"eV": 1.71, "spin": "both", "filling": 1.0, "share_on_the_near_atoms": 0.94, "largest_shares": {"Al159": 0.33, "Al187": 0.26}}], "included_correction_for_periodic_images_eV": 0.0, "near_atoms_angstrom": {"Al187": [-0.18, 0.15, -1.51], "Al159": [-0.09, -1.42, 0.79], "Al204": [-0.08, 2.08, 0.55], "O205": [-0.02, 1.92, -1.4], "O244": [-1.86, 1.56, 0.24], "O218": [1.31, -0.44, -2.32], "O258": [2.68, -0.39, 0.36], "O241": [-1.92, -0.12, -2.06], "O215": [-0.62, -1.03, 2.57], "O214": [1.85, 2.17, 0.62], "O232": [-1.48, -2.55, 0.44], "O268": [1.31, -2.51, 1.0], "Al185": [-2.9, 0.46, -0.69], "O269": [-0.08, 1.87, 2.51], "Al184": [2.83, -0.49, -1.4], "Al193": [-0.99, 0.55, 3.32], "Al174": [3.17, 1.12, 1.05], "O257": [0.12, 3.92, 0.53], "O219": [-0.38, 0.46, -4.04], "Al155": [1.32, -0.16, -4.08], "Al196": [-2.11, -0.37, -3.9], "Al188": [-1.0, 1.79, -5.27]}}, "change of HSE06's formation energy in a cell of twice the area, eV": 0.0}], "to_add_to_HSE06's_formation_energies_eV": {"with O from amorphous Al₂O₃ that is in equilibrium with the element Al": -5.0}, "agreement_of_the_functionals": {"formation_energies_of_one_sign": "2 of 3"}, "run_times": ["r²SCAN relaxation in our DFT code, 15 runs (284 to 285 atoms): 155 to 1,295 s each on 16 vCPUs (AMD EPYC, AMD EPYC 9755, Intel Xeon).", "search of the defect's forms with the learned potential PET-MAD, 2 runs (284 atoms): 306 to 418 s each on 16 vCPUs (AMD EPYC).", "r²SCAN single point with a search for lower states in our DFT code, 5 runs (284 to 285 atoms): 318 to 745 s each on 16 vCPUs (AMD EPYC, Intel Xeon, Intel Xeon 6975P-C).", "r²SCAN rough single points on the proposed forms in our DFT code, 4 runs (284 atoms): 74 to 701 s each on 16 vCPUs (AMD EPYC 9755, Intel Xeon).", "relaxations with a learned potential, and not DFT, 6 runs (284 atoms): 11 to 18 s each on one shared H100.", "HSE06 relaxation in our DFT code, 3 runs (284 to 285 atoms): 479 to 685 s each on 16 vCPUs (AMD EPYC, Intel Xeon 6975P-C).", "HSE06 single point with a search for lower states in our DFT code (285 atoms): 51 s on one H200.", "HSE06 relaxation in our DFT code (284 atoms): 785 s on 32 vCPUs (AMD EPYC).", "HSE06 single point with a search for lower states in our DFT code, 6 runs (284 atoms): 1,087 to 1,693 s each on 32 vCPUs (AMD EPYC, AMD EPYC 9755, Intel Xeon).", "HISS single point with a search for lower states in our DFT code, 3 runs (284 atoms): 1,133 to 1,730 s each on 32 vCPUs (AMD EPYC).", "HISS single point with a search for lower states in our DFT code (285 atoms): 72 s on one H200.", "TASK single point with a search for lower states in our DFT code, 4 runs (284 to 285 atoms): 287 to 1,239 s each on 16 vCPUs (AMD EPYC, Intel Xeon).", "HSE06 relaxation in our DFT code, 4 runs (569 to 570 atoms): 32 to 104 s each on one H100."]}